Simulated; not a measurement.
{"fragment": "OH", "formula": "HO", "face": "Rh(211)", "about": "Part of a network of reactions for the thermal atomic layer deposition of Rh on itself. The slab was cut from the crystal at rev-vdW-DF2's lattice (a = 3.811 Å), and is 8.4 Å thick, with its lowest 50% of atoms held. It has (111) terraces three atoms wide, between (100) steps. In rev-vdW-DF2's tests of this slab with Cl, CO and an adatom, a finer k-mesh than the energies' moved an energy of adsorption by up to 0.02 eV (1.3%), a wider cell (where the site was the same) by 0.006 eV (0.4%), and more held layers by 0.03 eV (1.7%), where the percentages are of those energies' mean size. The clean slab has no moment in rev-vdW-DF2, but r²SCAN+rVV10 has a magnetic state that is 2 meV an atom lower, which isn't used.", "method": "Plane-wave PAW DFT. rev-vdW-DF2 made the structures and vibrations, from starts that learned potentials proposed, and r²SCAN+rVV10, optB88-vdW and RPBE are single points on those structures. optB88-vdW is close kin to rev-vdW-DF2, so their agreement shows little, and RPBE has no dispersion, so it binds large fragments too weakly. A star marks what is adsorbed. Each fragment is alone in its cell on a clean face, where a film that grows is crowded and rough. Energies are electronic, with no zero-point energy unless they say so. The slab is Rh72, with its lowest 36 atoms held, in a cell of 1.07 nm² by 25 Å, with a dipole correction. Its k-mesh is 2×2 shifted for structures and 3×3 for energies, which are extrapolated from a Gaussian smearing of 0.2 eV. Each energy had a search for lower electronic states. rev-vdW-DF2's also tested for a magnet, and the other methods have spin only where it found one. Free molecules and solids were relaxed in rev-vdW-DF2 too, in cells and meshes of their own, and each method has one cutoff for them and the slab. Atoms count as bonded within 1.22 times the sum of their covalent radii plus 0.1 Å, and hollows of different stacking aren't told apart. Wavenumbers are with the slab held still, so by the reduced mass the stretch of a bond to one of its atoms is too low, by up to about half where that atom is much the lighter.", "search": "The learned potential PET-MAD relaxed 32 starts, which were made by docking it at random sites. It then tried 16 changes to the lowest. Another learned potential relaxed 48 more starts. DFT relaxed 3 of the proposed structures.", "known_errors": ["Against 9 binding energies of H, O and small molecules on Ru, Rh and Ir, derived from measurements, the mean absolute error was 0.33 eV (29% of the mean size) in rev-vdW-DF2, 0.49 (43%) in r²SCAN+rVV10, 0.33 (29%) in optB88-vdW and 0.29 (25%) in RPBE. In rev-vdW-DF2, all of them were too strong. RPBE's error is mostly that of NH₃ and two alkanes, which it binds too weakly or not at all. In rev-vdW-DF2, 7 differences between them of over 0.2 eV (0.61 on average) were 25% off, and 100% had the right sign. So rev-vdW-DF2 missed our pass mark (0.2 eV and 25%, with differences under 50% off and 85% right in sign). Trends between faces are barely tested. No measured case had a halogen, a precursor or a large ligand, or was on Mo or a compound.", "A random 75 early fragments were searched again, about three times as hard and from another seed. In rev-vdW-DF2 that found a state over 0.1 eV lower (3% of a mean formation energy) in 6 of them, by at most 0.8 eV. The larger ones among them had had about 50 to 65 starts on PET-MAD, where later ones have 112."], "formation_energy_eV": {"reaction": "H2O(g) → OH* + 0.5 H2(g)", "rev-vdW-DF2": -0.58, "r²SCAN+rVV10": -0.7, "optB88-vdW": -0.62, "RPBE": -0.2, "range": "0.50 eV, 95% of their mean size (0.12 eV without RPBE)", "signs": "agree"}, "in_rev-vdW-DF2": {"bonded": "O to 2 Rh", "bonds_to_the_slab_Å": {"O1–Rh(s)": [2.07, 2.07]}, "own_bonds_Å": {"O1–H2": 0.98}, "bader_charge_e": -0.42, "bader_charges_e": {"O1": -0.98, "H2": 0.55}, "work_function_eV": {"clean": 5.15, "with_it": 5.16}, "d_band_centre_of_the_bonded_atoms_when_clean_eV": -1.59, "largest_move_of_a_slab_atom_Å": 0.06, "wavenumbers_cm-1": "85 283 422 641 711 3599", "poses_and_their_eV_above_it_on_the_structures_mesh": [["O to 2 Rh", 0.0], ["O to 2 Rh", 0.05]], "structure_Å": "O1 0.00 0.00 1.57; H2 0.60 0.73 1.81; Rh(s) -1.28 0.59 0.05; Rh(s) 0.84 -1.13 0.05"}, "run_times": ["a search for a fragment's poses with the learned potential PET-MAD (74 atoms): 96 s on 16 vCPUs (AMD EPYC).", "relaxations with a learned potential, and not DFT (74 atoms): 6 s on one shared H100.", "rev-vdW-DF2 relaxation of a slab, 4 runs (72 to 74 atoms): 34 to 69 s each on 16 vCPUs (AMD EPYC).", "rev-vdW-DF2 single point on a slab, with a search for lower electronic states, 3 runs (72 to 74 atoms): 25 to 482 s each on 16 vCPUs (AMD EPYC, Intel Xeon).", "r²SCAN+rVV10 single point on a slab, with a search for lower electronic states, 2 runs (72 to 74 atoms): 122 to 226 s each on 16 vCPUs (AMD EPYC).", "optB88-vdW single point on a slab, with a search for lower electronic states, 2 runs (72 to 74 atoms): 38 to 122 s each on 16 vCPUs (AMD EPYC, Intel Xeon).", "RPBE single point on a slab, with a search for lower electronic states, 2 runs (72 to 74 atoms): 29 to 43 s each on 16 vCPUs (AMD EPYC).", "rev-vdW-DF2 force constants of an adsorbate by finite differences in the DFT code (74 atoms): 317 s on 16 vCPUs (Intel Xeon)."]}